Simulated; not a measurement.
{"title": "Selective deposition: binding and first reactions of HfCl₄ [hafnium tetrachloride] on β-Si₃N₄(0001) with 6.0 Si–H and 6.0 NH per nm²", "notation": "A star marks what is bound to the surface.", "series": [{"series": "Selective deposition: HfCl₄ [hafnium tetrachloride] on each surface", "what_changes": "the surface"}, {"series": "Selective deposition: each precursor on β-Si₃N₄(0001) with 6.0 Si–H and 6.0 NH per nm²", "what_changes": "the precursor"}], "method": {"slab": "The slab was cut from the bulk crystal, with five atomic planes. Its lowest layers are held at the bulk's places, and their cut bonds are capped with H. Its top was annealed with the learned potential PET-MAD-S 1.6, and r²SCAN+rVV10 then chose among several forms. For this record DFT relaxed all but the 60 held atoms of the slab's 141 (Si₄₅N₆₀H₃₆), in a periodic cell of 13.16 by 13.16 Å at 120° (1.50 nm²) that is 27.5 Å high.", "dft": "Plane-wave PAW DFT, with a cutoff of 510 eV (around which the plane waves fade out), the Γ point alone, Gaussian smearing of 0.01 eV and a dipole correction. Each gas is one molecule in a box, at the same cutoff. Structures were converged on r²SCAN+rVV10's own forces, to 0.03 eV/Å unless a doubt says otherwise, by our optimiser, in which a learned potential only chooses the next point. Each energy is then a single point with a search for lower electronic states, magnetic ones included. The values in HSE06-D3(BJ), optB88-vdW, rev-vdW-DF2 and ωB97M-V are such single points on r²SCAN+rVV10's structures, and not those methods' own minima or saddles.", "search_for_poses": "Poses of the whole molecule were proposed by the learned potential PET-MAD-S 1.6.0 and another learned potential, from 208 starts and by brief heating. DFT relaxed 6 of the lowest. The bound state is the lowest that stayed whole, of those and of the reactions' own starts, and a lower one may exist.", "search_for_reactions": "The sorts of reaction were chosen by rule, from the molecule's groups and the face's sites. Each was searched with the potential PET-MAD (PET-MAD-S 1.6, learned from r²SCAN without spin), with D3(BJ) added, from many docked starts at a few sites of each kind and from the lowest poses, by climbing from half-made bonds and by driving them. A second search with a learned potential proposed further paths. DFT followed the likeliest paths of the likeliest sorts, going by their tops and by how firmly their products are held. A product is its own path's, and a lower one may lie at another site. A saddle has a negative curvature in DFT, and was followed down on both sides. No barrier was searched for between the gas, the bound state and a path's own start. A lower path, or another reaction altogether, may exist.", "warnings": "The optimiser's points go through the program's interface for dynamics, which can warn of a trajectory's energy whenever the search jumps to an unrelated structure. A real change of electronic state at a given structure shows against its single point, and is then listed as a doubt.", "states": "All of these are r²SCAN+rVV10's, unless a key names another method. An atom's number is its place in the cell, and a bonded neighbour is any atom within about 1.3 times the sum of the covalent radii, which at a saddle can be a mere contact. Energies count from the surface before the step, with any arriving gas far away. An imaginary wavenumber is from DFT's curvature along a direction that the optimiser's model gave, so its size is a lower limit. A slab's gap and edges are those of the whole thin slab at its k-points, surface states and underside included, so they aren't the material's own. Where a molecule has no bound empty level, its LUMO is a state of its box. The dipole is the whole cell's, and is positive where its positive end is on top. Lists of vibrations hold the other atoms still, and so can give a smaller imaginary one. Positions are those of the molecule and the atoms that hold it, with the vacuum along +z."}, "known_errors": ["This method's transition states missed our check against measurements: r²SCAN+rVV10 put 18 of 19, mostly of small molecules on silicon and metals, lower against the gas than experiments do, and was off by 0.38 eV on average (76% of their mean size, or 3.7 decades in a rate at 250 °C), and rev-vdW-DF2 by 0.30 eV (59%). A second check judged r²SCAN+rVV10's mean errors by pass marks that we fixed beforehand. Its measurements are mostly of small molecules, and its desorptions mostly of weakly bound ones, near 200 K. The 55 free-energy barriers to desorption from metals were 22% off, mostly too high, which passes, but is no better than guessing one value for all (rev-vdW-DF2 was 30% off, mostly too low, and misses). Without Au and Ag r²SCAN+rVV10's error is 32%, which would miss. The 31 on bare oxides and graphite were 18% off, which passes (rev-vdW-DF2 was 29% off, and misses). The 20 prefactors of desorption were 1.5 decades off, mostly too high, which only just passes, but is no better than guessing one value for all. The 16 free-energy barriers to a first reaction on metals were 26% off, mostly too low, which misses (rev-vdW-DF2 was 26% off, mostly too low, and misses). The 14 free-energy barriers to a layer's decomposition on metals were 51% off, mostly too high, which misses, and is no better than guessing one value for all (rev-vdW-DF2 was 50% off, and misses). The worst was four times too high, in a perfect layer that left its fragments no free site, and 3 more layers gave no value. The 10 chances that a precursor reacts at a collision were 4.2 decades off, too high in 8, which misses, and is no better than guessing one value for all (rev-vdW-DF2 was 4.0 decades off, too high in 8, and misses). About half of those references are our estimates from the dose that saturates a face, whereas the calculation is for its best site. The 12 chances that H₂ or CH₄ reacts at a collision with a metal were 1.6 decades off, too high in 12, which passes (rev-vdW-DF2 was 1.0 decades off, too high in 10, and passes). The 43 full layers' densities were 27% off, which misses. On metals the outcome was right for 42 of 43 molecules that react on heating, and 18 of 27 that leave whole, which misses. Another 5 of its slowest cases hadn't ended. No rate was checked for a precursor of Mo, Ru or Hf, on a native oxide, or for any precursor on a layer.", "In r²SCAN+rVV10, 39 bound states moved by 0.02 eV on average (1% of the binding), and by 0.2 eV at most. The tops of 34 fastest reactions moved by 0.11 eV (11% of the barrier): four were lower by 0.1 to 0.5 eV, and three were higher, the worst by 0.8 and 1.2 eV. Once a slower reaction's top fell by 0.5 eV, which made it the fastest. Both searches share their potentials and their rules for sites, so they can miss the same path.", "Outside the rates, energies are electronic ones, extrapolated to no smearing, with no zero-point, thermal or entropy terms and no spin–orbit coupling. They hold for this slab and coverage, and the slab's size wasn't varied for this case.", "The face is one ideal slab, without steps, defects or impurities other than any that its description names, and it carries one such molecule in each cell.", "These are calculated steps on ideal slabs, and no forecast of whether or where a film grows, even where the methods agree. A rule that we built on such steps called 22 of 50 published cases of selective deposition rightly (44%), where always saying “no selectivity” gets 25."], "doubts": ["The crystal's own narrow channels run straight through the slab, to its held back."], "binding": {"value": {"quantity": "adsorption energy, which is negative where it binds. With its sign turned it's the barrier to desorption, if none lies in the way of adsorption", "eV": {"r²SCAN+rVV10": -0.66, "HSE06-D3(BJ)": -0.89, "optB88-vdW": -0.73, "rev-vdW-DF2": -0.56, "ωB97M-V": -0.74}, "agreement": "The slab's 5 methods with dispersion agree on the sign, and span 0.33 eV, or 50% of r²SCAN+rVV10's value."}, "relaxed_poses_above_the_lowest_in_r²SCAN+rVV10_eV": "0.00, 0.05, 0.10, 0.10, 0.11, 0.11. These are the relaxations' own energies, before any search for a lower magnetic state.", "held_by": "1 hydrogen bond between its Cl and the face's H", "shortest_distances_Å": {"its Cl to the face's H": 2.56}, "states": {"the surface alone": {"bonded_neighbours_Å": {"Si86": "H134 1.48, N97 1.71, N95 1.73, N80 1.73", "H134": "Si86 1.48"}, "bader_charges_e": {"Si86": 3.13, "H134": -0.73}, "gap_eV": {"r²SCAN+rVV10": 4.58, "HSE06-D3(BJ)": 4.99}, "band_edges_from_the_vacuum_eV": {"r²SCAN+rVV10": {"highest_filled": -5.17, "lowest_empty": -0.59}, "HSE06-D3(BJ)": {"highest_filled": -5.73, "lowest_empty": -0.74}}, "dipole_e_Å": -0.03}, "the free molecule": {"bonded_neighbours_Å": {"Hf142": "Cl146 2.30, Cl143 2.30, Cl145 2.30, Cl144 2.30"}, "bader_charges_e": {"Hf142": 2.39}, "homo_lumo_gap_eV": {"r²SCAN+rVV10": 5.88, "HSE06-D3(BJ)": 6.82}}, "the bound molecule": {"bonded_neighbours_Å": {"Si86": "H134 1.52, N97 1.70, N95 1.71, N80 1.72", "H134": "Si86 1.52, Hf142 2.27", "Hf142": "H134 2.27, Cl145 2.31, Cl143 2.31, Cl144 2.31, Cl146 2.35"}, "bader_charges_e": {"Si86": 3.14, "H134": -0.73, "Hf142": 2.4, "sum over the atoms from the gas": -0.05}, "gap_eV": {"r²SCAN+rVV10": 2.74, "HSE06-D3(BJ)": 3.66}, "dipole_e_Å": -0.45}}, "vibrations": {"method": "r²SCAN+rVV10, harmonic, with imaginary wavenumbers written as negative", "moving_atoms": "HCl4Hf", "zero_point_energy_less_the_reactants_eV": 0.0, "wavenumbers_per_cm": [2009, 872, 809, 388, 383, 380, 351, 131, 126, 121, 103, 99, 61, 56, 45, 33, 26, 19]}, "positions_Å": "N80 1.98 8.98 11.54; Si86 1.55 9.83 12.97; N95 2.19 11.40 13.13; N97 -0.15 9.96 12.96; H134 1.99 9.02 14.18; Hf142 2.05 8.67 16.42; Cl143 0.08 7.60 15.88; Cl144 1.87 10.97 16.47; Cl145 2.25 8.17 18.67; Cl146 4.08 7.77 15.64"}, "reactions": [{"sort": "a swap of its Cl for the hydrogen of the face's Si–H", "equation": "Si–H* + HfCl₄ → Si–Cl* + HfHCl₃", "reacting_bonds": {"where_the_path's_search_began": "at a SiH bonded to three N", "bonds_to_form": ["Si91–Cl143", "Hf142–H139"], "bonds_to_break": ["Si91–H139"], "bonds_free_to_break_or_stay": ["Hf142–Cl143"]}, "outcome": "One saddle was found on the path.", "values": [{"quantity": "barrier, from the bound molecule to the highest saddle", "eV": {"r²SCAN+rVV10": 1.59, "HSE06-D3(BJ)": 1.53, "optB88-vdW": 1.64, "rev-vdW-DF2": 1.56, "ωB97M-V": 1.61}, "agreement": "The slab's 5 methods with dispersion span 0.11 eV, or 7% of r²SCAN+rVV10's value."}, {"quantity": "energy of the highest saddle, from the reactants apart", "eV": {"r²SCAN+rVV10": 0.92, "HSE06-D3(BJ)": 0.64, "optB88-vdW": 0.9, "rev-vdW-DF2": 0.99, "ωB97M-V": 0.87}, "agreement": "The slab's 5 methods with dispersion agree on the sign, and span 0.35 eV, or 38% of r²SCAN+rVV10's value."}, {"quantity": "reaction energy with all the products on the surface, from the reactants apart", "eV": {"r²SCAN+rVV10": 0.31, "HSE06-D3(BJ)": 0.03, "optB88-vdW": 0.3, "rev-vdW-DF2": 0.42, "ωB97M-V": 0.09}, "agreement": "The slab's 5 methods with dispersion agree on the sign, and span 0.39 eV, or 126% of r²SCAN+rVV10's value."}, {"quantity": "reaction energy with the by-product in the gas, from the reactants apart", "eV": {"r²SCAN+rVV10": 1.05, "HSE06-D3(BJ)": 0.94, "optB88-vdW": 1.03, "rev-vdW-DF2": 1.03, "ωB97M-V": 0.92}, "agreement": "The slab's 5 methods with dispersion agree on the sign, and span 0.13 eV, or 12% of r²SCAN+rVV10's value."}, {"quantity": "desorption energy of the by-product, which includes the surface's relaxation afterwards, with no barrier searched for", "eV": {"r²SCAN+rVV10": 0.74, "HSE06-D3(BJ)": 0.91, "optB88-vdW": 0.73, "rev-vdW-DF2": 0.61, "ωB97M-V": 0.83}, "agreement": "The slab's 5 methods with dispersion agree on the sign, and span 0.30 eV, or 41% of r²SCAN+rVV10's value."}], "states": [{"state": "the path's start", "is": "a minimum", "energy_eV": -0.55, "lengths_Å": {"Si91–Cl143": 3.95, "Hf142–H139": 3.23, "Si91–H139": 1.47, "Hf142–Cl143": 2.34}, "bonded_neighbours_Å": {"Si91": "H139 1.47, N104 1.70, N76 1.73, N94 1.79", "H139": "Si91 1.47", "Hf142": "Cl145 2.31, Cl144 2.34, Cl143 2.34, Cl146 2.34", "Cl143": "Hf142 2.34"}, "bader_charges_e": {"Si91": 3.12, "H139": -0.72, "Hf142": 2.42, "Cl143": -0.63, "sum over the atoms from the gas": -0.04}, "gap_eV": {"r²SCAN+rVV10": 2.85, "HSE06-D3(BJ)": 3.78}, "dipole_e_Å": -0.69}, {"state": "the saddle", "is": "a saddle", "energy_eV": 0.92, "lengths_Å": {"Si91–Cl143": 2.53, "Hf142–H139": 1.96, "Si91–H139": 1.62, "Hf142–Cl143": 2.61}, "angles_deg": {"H139–Si91–Cl143": 66, "Hf142–Cl143–Si91": 70, "Si91–H139–Hf142": 110, "Cl143–Hf142–H139": 61}, "imaginary_wavenumber_per_cm": 105, "bonded_neighbours_Å": {"Si91": "H139 1.62, N104 1.70, N76 1.77, N94 1.78, Cl143 2.53", "H139": "Si91 1.62, Hf142 1.96", "Hf142": "H139 1.96, Cl144 2.32, Cl145 2.35, Cl146 2.37, Cl143 2.61, N94 2.40", "Cl143": "Si91 2.53, Hf142 2.61"}, "bader_charges_e": {"Si91": 3.08, "H139": -0.67, "Hf142": 2.4, "Cl143": -0.69}, "gap_eV": {"r²SCAN+rVV10": 3.37, "HSE06-D3(BJ)": 4.31}, "dipole_e_Å": -0.98, "other_bonds_since_the_reactants": "N94–Hf142 formed"}, {"state": "the path's end", "is": "a minimum", "energy_eV": 0.31, "lengths_Å": {"Si91–Cl143": 2.12, "Hf142–H139": 1.84, "Si91–H139": 2.85, "Hf142–Cl143": 2.74}, "bonded_neighbours_Å": {"Si91": "N104 1.68, N76 1.72, N94 1.75, Cl143 2.12", "H139": "Hf142 1.84", "Hf142": "H139 1.84, Cl144 2.31, Cl146 2.34, Cl145 2.40, Cl143 2.74, N94 2.67", "Cl143": "Si91 2.12, Hf142 2.74"}, "bader_charges_e": {"Si91": 3.16, "H139": -0.54, "Hf142": 2.37, "Cl143": -0.77}, "gap_eV": {"r²SCAN+rVV10": 3.64, "HSE06-D3(BJ)": 4.6}, "dipole_e_Å": -1.01, "other_bonds_since_the_reactants": "N94–Hf142 formed"}, {"state": "the surface after the step", "is": "a minimum", "lengths_Å": {"Si91–Cl143": 2.09}, "bonded_neighbours_Å": {"Si91": "N104 1.70, N94 1.71, N76 1.72, Cl143 2.09", "Cl143": "Si91 2.09"}, "bader_charges_e": {"Si91": 3.18, "Cl143": -0.8}, "gap_eV": {"r²SCAN+rVV10": 4.61, "HSE06-D3(BJ)": 5.02}, "band_edges_from_the_vacuum_eV": {"r²SCAN+rVV10": {"highest_filled": -5.37, "lowest_empty": -0.76}, "HSE06-D3(BJ)": {"highest_filled": -5.94, "lowest_empty": -0.92}}, "dipole_e_Å": -0.2}, {"state": "the leaving gas", "is": "a molecule of HfHCl₃", "lengths_Å": {"Hf142–H139": 1.81}, "bonded_neighbours_Å": {"H139": "Hf142 1.81", "Hf142": "H139 1.81, Cl145 2.30, Cl144 2.30, Cl146 2.30"}, "bader_charges_e": {"H139": -0.5, "Hf142": 2.32}, "homo_lumo_gap_eV": {"r²SCAN+rVV10": 5.35, "HSE06-D3(BJ)": 6.31}}], "vibrations_at_its_top": {"method": "r²SCAN+rVV10, harmonic, with imaginary wavenumbers written as negative", "moving_atoms": "H3Cl4HfN2Si2", "zero_point_energy_less_the_reactants_eV": 0.03, "wavenumbers_per_cm": [3556, 2267, 1673, 1441, 1227, 995, 972, 952, 848, 817, 738, 629, 589, 547, 521, 502, 475, 389, 369, 354, 339, 329, 308, 250, 243, 170, 158, 146, 123, 117, 93, 75, 57, 45, 28, -96]}, "positions_Å": {"the saddle": "N76 0.24 5.19 11.65; Si91 1.17 5.22 13.15; N94 2.15 3.75 13.35; N104 2.16 6.58 12.91; H139 1.47 5.56 14.70; Hf142 1.74 3.90 15.71; Cl143 -0.63 4.44 14.75; Cl144 1.88 5.54 17.35; Cl145 0.51 2.15 16.68; Cl146 3.85 2.90 16.11", "the surface after the step": "N76 0.21 5.19 11.57; Si91 1.18 5.15 13.00; N94 2.21 3.79 13.13; N104 2.14 6.55 12.95; Cl143 0.14 5.15 14.81"}}, {"sort": "exchange of its Cl with the face's N–H", "equation": "N–H* + HfCl₄ → N–HfCl₃* + HCl", "reacting_bonds": {"where_the_path's_search_began": "at an NH bonded to two Si, with that group's own hydrogen", "bonds_to_form": ["H124–Cl144", "Hf142–N100"], "bonds_to_break": ["N100–H124"], "bonds_free_to_break_or_stay": ["Hf142–Cl144"]}, "outcome": "One saddle was found on the path.", "doubts": ["Some of these results are doubtful; see the notes after them."], "values": [{"quantity": "barrier, from the bound molecule to the highest saddle", "eV": {"r²SCAN+rVV10": 2.17, "HSE06-D3(BJ)": 2.12, "optB88-vdW": 2.19, "rev-vdW-DF2": 2.12, "ωB97M-V": 2.27}, "agreement": "The slab's 5 methods with dispersion span 0.15 eV, or 7% of r²SCAN+rVV10's value."}, {"quantity": "energy of the highest saddle, from the reactants apart", "eV": {"r²SCAN+rVV10": 1.51, "HSE06-D3(BJ)": 1.23, "optB88-vdW": 1.45, "rev-vdW-DF2": 1.55, "ωB97M-V": 1.54}, "agreement": "The slab's 5 methods with dispersion agree on the sign, and span 0.32 eV, or 21% of r²SCAN+rVV10's value."}, {"quantity": "energy of the path's last minimum, from the reactants apart. It lies near or above the products apart, and no barrier between the two is known", "eV": {"r²SCAN+rVV10": 0.78, "HSE06-D3(BJ)": 0.49, "optB88-vdW": 0.71, "rev-vdW-DF2": 0.86, "ωB97M-V": 0.72}, "agreement": "The slab's 5 methods with dispersion agree on the sign, and span 0.37 eV, or 47% of r²SCAN+rVV10's value."}, {"quantity": "reaction energy with the by-product in the gas, from the reactants apart", "eV": {"r²SCAN+rVV10": 0.28, "HSE06-D3(BJ)": -0.04, "optB88-vdW": 0.22, "rev-vdW-DF2": 0.33, "ωB97M-V": 0.16}, "agreement": "The slab's 5 methods with dispersion disagree on the sign, and span 0.37 eV, or 132% of r²SCAN+rVV10's value."}], "states": [{"state": "the saddle", "is": "a saddle", "energy_eV": 1.51, "lengths_Å": {"H124–Cl144": 1.45, "Hf142–N100": 2.23, "N100–H124": 1.67, "Hf142–Cl144": 2.6}, "angles_deg": {"N100–H124–Cl144": 146, "Hf142–Cl144–H124": 60, "H124–N100–Hf142": 69, "Cl144–Hf142–N100": 76}, "imaginary_wavenumber_per_cm": 564, "bonded_neighbours_Å": {"N100": "Si88 1.78, Si64 1.82, Hf142 2.23", "H124": "Cl144 1.45, Hf142 2.26", "Hf142": "H140 1.91, H124 2.26, N100 2.23, Cl143 2.38, Cl145 2.40, Cl146 2.41, Cl144 2.60, Si92 3.10", "Cl144": "H124 1.45, Hf142 2.60"}, "bader_charges_e": {"N100": -2.1, "H124": 0.36, "Hf142": 2.43, "Cl144": -0.45}, "gap_eV": {"r²SCAN+rVV10": 2.87, "HSE06-D3(BJ)": 3.8}, "dipole_e_Å": -0.83, "other_bonds_since_the_reactants": "Si92–Hf142 and H140–Hf142 formed"}, {"state": "the path's end", "is": "a minimum", "energy_eV": 0.78, "lengths_Å": {"H124–Cl144": 1.33, "Hf142–N100": 2.11, "N100–H124": 3.3, "Hf142–Cl144": 2.73}, "bonded_neighbours_Å": {"N100": "Si88 1.75, Si64 1.76, Hf142 2.11", "H124": "Cl144 1.33", "Hf142": "H140 1.93, N100 2.11, Cl143 2.38, Cl146 2.41, Cl145 2.41, Cl144 2.73, Si92 3.27", "Cl144": "H124 1.33, Hf142 2.73"}, "bader_charges_e": {"N100": -2.18, "H124": 0.36, "Hf142": 2.44, "Cl144": -0.36}, "gap_eV": {"r²SCAN+rVV10": 2.96, "HSE06-D3(BJ)": 3.89}, "dipole_e_Å": -0.73, "other_bonds_since_the_reactants": "Si92–Hf142 and H140–Hf142 formed"}, {"state": "the surface after the step", "is": "a minimum", "lengths_Å": {"Hf142–N100": 2.03}, "bonded_neighbours_Å": {"N100": "Si88 1.75, Si64 1.75, Hf142 2.03", "Hf142": "N100 2.03, H140 2.12, Cl143 2.34, Cl146 2.35, Cl145 2.35"}, "bader_charges_e": {"N100": -2.17, "Hf142": 2.42}, "gap_eV": {"r²SCAN+rVV10": 3.26, "HSE06-D3(BJ)": 4.19}, "band_edges_from_the_vacuum_eV": {"r²SCAN+rVV10": {"highest_filled": -5.91, "lowest_empty": -2.65}, "HSE06-D3(BJ)": {"highest_filled": -6.49, "lowest_empty": -2.31}}, "dipole_e_Å": -0.66, "other_bonds_since_the_reactants": "H140–Hf142 formed"}], "notes_on_the_results": {"doubts": ["Another proposed path, which might be lower, came to nothing in DFT. A fragment took another site first."]}}, {"sort": "exchange of its Cl with the face's Si–H", "equation": "Si–H* + HfCl₄ → Si–HfCl₃* + HCl", "reacting_bonds": {"where_the_path's_search_began": "at a SiH bonded to three N, with that group's own hydrogen", "bonds_to_form": ["H139–Cl143", "Hf142–Si91"], "bonds_to_break": ["Si91–H139"], "bonds_free_to_break_or_stay": ["Hf142–Cl143"]}, "outcome": "One saddle was found on the path.", "values": [{"quantity": "barrier, from the bound molecule to the highest saddle", "eV": {"r²SCAN+rVV10": 2.32, "HSE06-D3(BJ)": 2.19, "optB88-vdW": 2.27, "rev-vdW-DF2": 2.18, "ωB97M-V": 2.45}, "agreement": "The slab's 5 methods with dispersion span 0.27 eV, or 12% of r²SCAN+rVV10's value."}, {"quantity": "energy of the highest saddle, from the reactants apart", "eV": {"r²SCAN+rVV10": 1.66, "HSE06-D3(BJ)": 1.3, "optB88-vdW": 1.54, "rev-vdW-DF2": 1.61, "ωB97M-V": 1.71}, "agreement": "The slab's 5 methods with dispersion agree on the sign, and span 0.41 eV, or 25% of r²SCAN+rVV10's value."}, {"quantity": "reaction energy with all the products on the surface, from the reactants apart", "eV": {"r²SCAN+rVV10": 1.53, "HSE06-D3(BJ)": 1.08, "optB88-vdW": 1.37, "rev-vdW-DF2": 1.47, "ωB97M-V": 1.34}, "agreement": "The slab's 5 methods with dispersion agree on the sign, and span 0.45 eV, or 29% of r²SCAN+rVV10's value."}, {"quantity": "reaction energy with the by-product in the gas, from the reactants apart", "eV": {"r²SCAN+rVV10": 1.73, "HSE06-D3(BJ)": 1.3, "optB88-vdW": 1.57, "rev-vdW-DF2": 1.62, "ωB97M-V": 1.57}, "agreement": "The slab's 5 methods with dispersion agree on the sign, and span 0.43 eV, or 25% of r²SCAN+rVV10's value."}, {"quantity": "desorption energy of the by-product, which includes the surface's relaxation afterwards, with no barrier searched for", "eV": {"r²SCAN+rVV10": 0.2, "HSE06-D3(BJ)": 0.22, "optB88-vdW": 0.21, "rev-vdW-DF2": 0.15, "ωB97M-V": 0.23}, "agreement": "The slab's 5 methods with dispersion agree on the sign, and span 0.08 eV, or 40% of r²SCAN+rVV10's value."}], "states": [{"state": "the saddle", "is": "a saddle", "energy_eV": 1.66, "lengths_Å": {"H139–Cl143": 1.45, "Hf142–Si91": 2.77, "Si91–H139": 1.97, "Hf142–Cl143": 3.38}, "angles_deg": {"Si91–H139–Cl143": 158, "Hf142–Cl143–H139": 38, "H139–Si91–Hf142": 59, "Cl143–Hf142–Si91": 65}, "imaginary_wavenumber_per_cm": 135, "bonded_neighbours_Å": {"Si91": "N104 1.72, N76 1.74, N94 1.78, Hf142 2.77", "H139": "Cl143 1.45", "Hf142": "Cl146 2.33, Cl144 2.34, Cl145 2.38, N99 2.42, Si91 2.77", "Cl143": "H139 1.45"}, "bader_charges_e": {"Si91": 2.13, "H139": 0.16, "Hf142": 2.33, "Cl143": -0.46}, "gap_eV": {"r²SCAN+rVV10": 2.89, "HSE06-D3(BJ)": 3.65}, "dipole_e_Å": -0.97, "other_bonds_since_the_reactants": "N99–Hf142 formed"}, {"state": "the path's end", "is": "a minimum", "energy_eV": 1.53, "lengths_Å": {"H139–Cl143": 1.29, "Hf142–Si91": 2.67, "Si91–H139": 3.27, "Hf142–Cl143": 4.54}, "bonded_neighbours_Å": {"Si91": "N104 1.74, N76 1.75, N94 1.80, Hf142 2.67", "H139": "Cl143 1.29", "Hf142": "Cl146 2.32, Cl144 2.33, Cl145 2.39, N99 2.43, Si91 2.67", "Cl143": "H139 1.29"}, "bader_charges_e": {"Si91": 1.99, "H139": 0.3, "Hf142": 2.25, "Cl143": -0.31}, "gap_eV": {"r²SCAN+rVV10": 2.9, "HSE06-D3(BJ)": 3.7}, "dipole_e_Å": -0.85, "other_bonds_since_the_reactants": "N99–Hf142 formed"}, {"state": "the surface after the step", "is": "a minimum", "lengths_Å": {"Hf142–Si91": 2.65}, "bonded_neighbours_Å": {"Si91": "N104 1.73, N76 1.75, N94 1.79, Hf142 2.65", "Hf142": "Cl146 2.33, Cl144 2.34, Cl145 2.36, N99 2.46, Si91 2.65"}, "bader_charges_e": {"Si91": 2.03, "Hf142": 2.22}, "gap_eV": {"r²SCAN+rVV10": 2.92, "HSE06-D3(BJ)": 3.73}, "band_edges_from_the_vacuum_eV": {"r²SCAN+rVV10": {"highest_filled": -5.58, "lowest_empty": -2.66}, "HSE06-D3(BJ)": {"highest_filled": -6.04, "lowest_empty": -2.31}}, "dipole_e_Å": -0.75, "other_bonds_since_the_reactants": "N99–Hf142 formed"}]}], "rates": {"about": "Rates are by transition-state theory, from each named method's energies on r²SCAN+rVV10's structures, with a value for each temperature. The spread is the range of the methods' logarithms. rev-vdW-DF2 and optB88-vdW are close kin, so their agreement shows little. Gases are ideal, with their translation, rigid rotation, symmetry number and spin. Calculated vibrations are r²SCAN+rVV10's harmonic ones, of the whole molecule and of the surface's light atoms that it engages. A small imaginary one counts as real, and any under 50 cm⁻¹ is raised to that. Estimated vibrations come from a rule of ours, which turns a gas's rigid motions into soft vibrations and is fitted to calculated ones, so their prefactors are only typical ones. On 919 calculated states, most of them outside that fit, it misses the free energy's thermal part by 12% on average (about 13-fold in a rate at 280 °C), and by far more with bulky ligands, so it's shifted to match a like calculated state where there is one. Every site is taken to cover 0.2 nm², to match the calculated one, to ignore its neighbours and to trap each molecule that strikes it while it's empty. Desorption follows from that by detailed balance. “At once” marks a constant over kT/h, about 10¹³ s⁻¹, where this theory fails and no spread is given. A reaction's rate is how fast an unreacted site is converted for good, if that were its only reaction. A product can fall back until its by-product leaves, or until a further step uses it up, which is assumed to take a second. Only the time that a site spends unreacted is counted, so a rate can exceed that step's. The rate includes the wait for a molecule, so it can't exceed the collisions, and methods that all reach that limit may still differ on the barrier. Tunnelling, other conformers and a weakly bound molecule's free gliding are left out, so the spread isn't the whole error. These are single steps on an ideal face, and not rates of growth.", "celsius": [150, 250, 350, 450], "gas_pressure_Pa": 10, "log10_collisions_with_a_site_per_second": [4.2, 4.1, 4.1, 4.0], "the_whole_molecule": {"vibrations": "calculated", "entropy_of_adsorption_J_per_mol_K_at_250_C_and_1_bar": -162, "desorption": {"log10_prefactor_per_second_at_250_C": 16.3, "arrhenius_activation_energy_eV_at_250_C": {"r²SCAN+rVV10": 0.56, "rev-vdW-DF2": 0.46, "optB88-vdW": 0.63, "HSE06-D3(BJ)": 0.78, "ωB97M-V": 0.63}, "log10_rate_constant_per_second": {"r²SCAN+rVV10": [9.6, 10.9, 11.8, 12.4], "rev-vdW-DF2": [10.8, 11.9, 12.6, 13.1], "optB88-vdW": [8.8, 10.3, 11.2, 11.9], "HSE06-D3(BJ)": [7.0, 8.8, 10.0, 10.8], "ωB97M-V": [8.8, 10.2, 11.2, 11.9], "spread": [3.8, 3.1, 2.6, 2.3]}}, "log10_share_of_sites_taken_if_it_did_not_react": {"r²SCAN+rVV10": [-5.5, -6.8, -7.7, -8.3], "rev-vdW-DF2": [-6.7, -7.8, -8.5, -9.0], "optB88-vdW": [-4.6, -6.1, -7.1, -7.8], "HSE06-D3(BJ)": [-2.8, -4.7, -5.9, -6.8], "ωB97M-V": [-4.6, -6.1, -7.1, -7.8], "spread": [3.9, 3.1, 2.6, 2.2]}}, "reactions": [{"equation": "Si–H* + HfCl₄ → Si–Cl* + HfHCl₃", "vibrations": "calculated", "over_its_transition_state_from_the_bound_molecule": {"log10_prefactor_per_second_at_250_C": 11.4, "arrhenius_activation_energy_eV_at_250_C": {"r²SCAN+rVV10": 1.6, "rev-vdW-DF2": 1.57, "optB88-vdW": 1.65, "HSE06-D3(BJ)": 1.54, "ωB97M-V": 1.62}, "log10_rate_constant_per_second": {"r²SCAN+rVV10": [-7.7, -4.0, -1.6, 0.2], "rev-vdW-DF2": [-7.3, -3.8, -1.3, 0.4], "optB88-vdW": [-8.3, -4.5, -2.0, -0.2], "HSE06-D3(BJ)": [-7.0, -3.5, -1.1, 0.6], "ωB97M-V": [-8.0, -4.3, -1.8, 0.1], "spread": [1.3, 1.0, 0.9, 0.8]}}, "log10_reverse_rate_constant_per_second": {"r²SCAN+rVV10": [4.0, 5.5, 6.5, 7.3], "rev-vdW-DF2": [4.6, 6.0, 6.9, 7.6], "optB88-vdW": [4.1, 5.6, 6.6, 7.4], "HSE06-D3(BJ)": [4.1, 5.6, 6.6, 7.3], "ωB97M-V": [2.1, 4.0, 5.2, 6.1], "spread": [2.5, 2.0, 1.7, 1.5]}, "desorption_of_its_by_product": {"log10_prefactor_per_second_at_250_C": 17.5, "arrhenius_activation_energy_eV_at_250_C": {"r²SCAN+rVV10": 0.63, "rev-vdW-DF2": 0.49, "optB88-vdW": 0.62, "HSE06-D3(BJ)": 0.8, "ωB97M-V": 0.72}, "log10_rate_constant_per_second": {"r²SCAN+rVV10": [9.9, 11.4, 12.3, 13.0], "rev-vdW-DF2": [11.6, 12.7, "at once", "at once"], "optB88-vdW": [10.1, 11.5, 12.5, 13.1], "HSE06-D3(BJ)": [7.9, 9.8, 11.0, 11.9], "ωB97M-V": [8.9, 10.6, 11.7, 12.4], "spread": [3.7, 2.9, null, null]}}, "log10_chance_that_a_colliding_molecule_reacts_before_it_leaves": {"r²SCAN+rVV10": [-17.3, -15.0, -13.4, -12.2], "rev-vdW-DF2": [-18.1, -15.6, -13.9, -12.7], "optB88-vdW": [-17.1, -14.8, -13.2, -12.0], "HSE06-D3(BJ)": [-14.0, -12.3, -11.1, -10.2], "ωB97M-V": [-16.7, -14.5, -13.0, -11.8], "spread": [4.1, 3.3, 2.8, 2.5]}, "log10_rate_per_site_per_second_if_it_were_the_only_reaction": {"r²SCAN+rVV10": [-13.2, -10.9, -9.3, -8.1], "rev-vdW-DF2": [-14.0, -11.5, -9.9, -8.6], "optB88-vdW": [-12.9, -10.7, -9.1, -8.0], "HSE06-D3(BJ)": [-9.8, -8.2, -7.0, -6.2], "ωB97M-V": [-12.6, -10.4, -8.9, -7.8], "spread": [4.2, 3.3, 2.9, 2.4]}}, {"equation": "N–H* + HfCl₄ → N–HfCl₃* + HCl", "vibrations": "calculated and estimated", "over_its_transition_state_from_the_bound_molecule": {"log10_prefactor_per_second_at_250_C": 11.4, "log10_rate_constant_per_second": {"r²SCAN+rVV10": [-14.7, -9.7, -6.3, -3.9], "rev-vdW-DF2": [-14.0, -9.2, -5.9, -3.5], "optB88-vdW": [-14.8, -9.8, -6.4, -4.0], "HSE06-D3(BJ)": [-14.0, -9.2, -5.9, -3.5], "ωB97M-V": [-15.9, -10.7, -7.1, -4.6], "spread": [1.9, 1.5, 1.2, 1.1]}}, "log10_rate_per_site_per_second_if_it_were_the_only_reaction": {"r²SCAN+rVV10": [-20.2, -16.5, -14.0, -12.2], "rev-vdW-DF2": [-20.7, -16.9, -14.4, -12.5], "optB88-vdW": [-19.5, -16.0, -13.6, -11.8], "HSE06-D3(BJ)": [-16.9, -13.9, -11.8, -10.3], "ωB97M-V": [-20.5, -16.8, -14.3, -12.4], "spread": [3.8, 3.0, 2.6, 2.2]}}, {"equation": "Si–H* + HfCl₄ → Si–HfCl₃* + HCl", "vibrations": "calculated and estimated", "over_its_transition_state_from_the_bound_molecule": {"log10_prefactor_per_second_at_250_C": 11.4, "log10_rate_constant_per_second": {"r²SCAN+rVV10": [-16.4, -11.1, -7.5, -4.9], "rev-vdW-DF2": [-14.8, -9.8, -6.4, -3.9], "optB88-vdW": [-15.9, -10.7, -7.1, -4.6], "HSE06-D3(BJ)": [-14.9, -9.9, -6.5, -4.0], "ωB97M-V": [-18.0, -12.4, -8.6, -5.8], "spread": [3.2, 2.6, 2.2, 1.9]}}, "log10_rate_per_site_per_second_if_it_were_the_only_reaction": {"r²SCAN+rVV10": [-21.9, -17.9, -15.2, -13.2], "rev-vdW-DF2": [-21.4, -17.5, -14.9, -13.0], "optB88-vdW": [-20.5, -16.8, -14.3, -12.4], "HSE06-D3(BJ)": [-17.7, -14.6, -12.4, -10.8], "ωB97M-V": [-22.6, -18.5, -15.7, -13.7], "spread": [4.9, 3.9, 3.3, 2.9]}}]}, "run_times": ["placing of the adsorbate's starts, by geometry alone: 5 s on 4 vCPUs (AMD EPYC).", "relaxations with a learned potential, and not DFT, 2 runs (146 atoms): 1 to 29 s each on one shared H100.", "anneals by molecular dynamics, and relaxations with a learned potential, and not DFT, 4 runs (141 to 146 atoms): 35 to 68 s each on one shared H100.", "search for poses with the learned potential PET-MAD-S 1.6.0 and D3 (146 atoms): 1,501 s on 16 vCPUs (AMD EPYC).", "r²SCAN+rVV10 relaxation, with the learned potential PET-MAD choosing the steps, 14 runs (141 to 146 atoms): 42 to 261 s each on 16 vCPUs (AMD EPYC, Intel Xeon).", "r²SCAN+rVV10 single point, with a search for lower electronic states, 18 runs (141 to 146 atoms): 49 to 392 s each on 16 vCPUs (AMD EPYC, Intel Xeon).", "r²SCAN+rVV10 relaxation of a molecule in the DFT code, with the learned potential PET-MAD choosing the steps, 4 runs (2 to 5 atoms): 25 to 60 s each on 8 vCPUs (AMD EPYC, Intel Xeon).", "r²SCAN+rVV10 single point of a molecule in the DFT code, with a search for lower electronic states, 4 runs (2 to 5 atoms): 19 to 68 s each on 8 vCPUs (AMD EPYC, Intel Xeon).", "search for the step's paths with the learned potential PET-MAD and D3(BJ), 3 runs (146 atoms): 2,103 to 7,466 s each on 16 vCPUs (AMD EPYC, Intel Xeon).", "first guesses at the step's saddles with the learned potential PET-MAD and D3(BJ), 3 runs (146 atoms): 441 to 471 s each on 16 vCPUs (AMD EPYC).", "searches for saddles and their ends with a learned potential, and not DFT, 8 runs (146 atoms): 6 to 133 s each on one shared H100.", "turning groups about their bonds, with no energies, 2 runs: 2 s each on 4 vCPUs (Intel Xeon).", "checks of the proposed structures with the learned potential PET-MAD and D3(BJ), 2 runs (146 atoms): 467 to 709 s each on 8 vCPUs (AMD EPYC).", "r²SCAN+rVV10 search for saddles and their ends in the DFT code, with the learned potential PET-MAD choosing the steps, 3 runs (146 atoms): 680 to 1,940 s each on 32 vCPUs (AMD EPYC, Intel Xeon).", "rev-vdW-DF2 single point of a molecule in the DFT code, with a search for lower electronic states, 4 runs (2 to 5 atoms): 10 to 49 s each on 8 vCPUs (AMD EPYC, Intel Xeon).", "optB88-vdW single point of a molecule in the DFT code, with a search for lower electronic states, 4 runs (2 to 5 atoms): 10 to 50 s each on 8 vCPUs (AMD EPYC, Intel Xeon).", "HSE06-D3(BJ) single point of a molecule in the DFT code, with a search for lower electronic states, 4 runs (2 to 5 atoms): 18 to 64 s each on 8 vCPUs (AMD EPYC, Intel Xeon).", "ωB97M-V single point of a molecule in the DFT code, with a search for lower electronic states, 4 runs (2 to 5 atoms): 43 to 121 s each on 8 vCPUs (AMD EPYC, Intel Xeon).", "rev-vdW-DF2 single point, with a search for lower electronic states, 2 runs (141 to 146 atoms): 73 to 123 s each on 16 vCPUs (AMD EPYC, Intel Xeon).", "optB88-vdW single point, with a search for lower electronic states, 2 runs (141 to 146 atoms): 91 to 97 s each on 16 vCPUs (Intel Xeon).", "HSE06-D3(BJ) single point, with a search for lower electronic states, 2 runs (141 to 146 atoms): 174 to 353 s each on 16 vCPUs (AMD EPYC, Intel Xeon).", "ωB97M-V single point, with a search for lower electronic states, 2 runs (141 to 146 atoms): 878 to 903 s each on 16 vCPUs (AMD EPYC).", "rev-vdW-DF2 single points on 4 structures in the DFT code, with a search for lower electronic states, 3 runs (146 atoms): 239 to 533 s each on 16 vCPUs (AMD EPYC, Intel Xeon).", "optB88-vdW single points on 4 structures in the DFT code, with a search for lower electronic states, 3 runs (146 atoms): 463 to 611 s each on 16 vCPUs (Intel Xeon).", "HSE06-D3(BJ) single points on 4 structures in the DFT code, with a search for lower electronic states, 3 runs (146 atoms): 749 to 2,043 s each on 16 vCPUs (AMD EPYC, Intel Xeon).", "ωB97M-V single points on 4 structures in the DFT code, with a search for lower electronic states, 3 runs (146 atoms): 4,652 to 6,991 s each on 16 vCPUs (AMD EPYC, Intel Xeon).", "r²SCAN+rVV10 force constants by finite differences in the DFT code, 8 runs (141 to 146 atoms): 64 to 2,238 s each on 16 vCPUs (AMD EPYC, Intel Xeon).", "r²SCAN+rVV10 force constants by finite differences in the DFT code, 2 runs (5 atoms): 136 to 145 s each on 8 vCPUs (AMD EPYC, Intel Xeon)."]}